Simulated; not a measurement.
{"formula": "La2BiInO7", "space_group": "Imma", "property": "electric field gradients and quadrupole couplings", "method": {"name": "r²SCAN", "program": "dft", "known_error": "In our tests on 74 crystals, 83 quadrupole couplings of various elements lay typically 10% from the measured ones, and within 25% four times in five, though small ones can be far off."}, "notes": ["The gradients are for atoms at rest. Vzz is the tensor's principal value of largest size. A coupling is the size of eQVzz/h, for the isotope's tabulated quadrupole moment Q (Stone, IAEA, INDC(NDS)-0833, 2021, and for Bi arXiv:2503.19488). A site's number counts its element's sites in the structure's order. The gradients are calculated with harder PAW data than usual, which can change the gradients at elements other than Bi by about a tenth.", "Spin–orbit coupling is left out, which can move the gradients at and beside Bi and In. In our tests it moved some heavy elements' by next to nothing, and Bi's in Bi₂Se₃ by over half.", "The remaining notes are on the crystal's structure and ground state.", "The gap of an oxide of Zn, Cd, In or tetravalent Sn in r²SCAN is often half the real one."], "caution": "Some of these results are doubtful; see the notes after them.", "values": {"sites": {"La1": {"Vzz_1e21_V_per_m2": -10.7, "asymmetry": 0.56, "isotope": "139La", "quadrupole_coupling_size_MHz": 53.2, "highest_NQR_line_MHz": 11.0}, "La2": {"Vzz_1e21_V_per_m2": -15.5, "asymmetry": 0.29, "isotope": "139La", "quadrupole_coupling_size_MHz": 77.5, "highest_NQR_line_MHz": 16.5}, "Bi": {"Vzz_1e21_V_per_m2": 28.2, "asymmetry": 0.35, "Vzz_axis": "at 79° to its shortest bond (to O)", "isotope": "209Bi", "quadrupole_coupling_size_MHz": 287, "highest_NQR_line_MHz": 47.4}, "In": {"Vzz_1e21_V_per_m2": 10.6, "asymmetry": 0.85, "isotope": "115In", "quadrupole_coupling_size_MHz": 199, "highest_NQR_line_MHz": 31.1}, "O1": {"Vzz_1e21_V_per_m2": 0.53, "asymmetry": 0.55, "isotope": "17O", "quadrupole_coupling_size_MHz": 0.33, "highest_NQR_line_MHz": 0.094}, "O2": {"Vzz_1e21_V_per_m2": -7.65, "asymmetry": 0.83, "isotope": "17O", "quadrupole_coupling_size_MHz": 4.74, "highest_NQR_line_MHz": 1.29}, "O3": {"Vzz_1e21_V_per_m2": -4.28, "asymmetry": 0.58, "isotope": "17O", "quadrupole_coupling_size_MHz": 2.65, "highest_NQR_line_MHz": 0.751}, "O4": {"Vzz_1e21_V_per_m2": 8.92, "asymmetry": 0.54, "isotope": "17O", "quadrupole_coupling_size_MHz": 5.52, "highest_NQR_line_MHz": 1.57}}}, "structure": {"cell": {"a": 7.649, "b": 7.818, "c": 10.889}, "sites": [["La", "4a", 0, 0, 0], ["La", "4c", 0.25, 0.25, 0.25], ["Bi", "4b", 0, 0, 0.5], ["In", "4d", 0.25, 0.25, 0.75], ["O", "4e", 0, 0.25, 0.1264], ["O", "4e", 0, 0.25, 0.4209], ["O", "4e", 0, 0.25, 0.8427], ["O", "16j", 0.2043, 0.033, 0.6255]], "relaxed_in": "r²SCAN", "starting_structure": "a guess, made by putting other elements into another crystal's structure, and relaxing or resizing it with learned potentials"}, "ground_state": {"method": "r²SCAN", "program": "dft", "energy_above_hull_meV_per_atom": 0, "magnetic_order": "none"}, "notes_on_the_results": {"notes": ["By Löwdin's projections, Bi's p orbital along the axis of Vzz holds 0.55 electrons, and the two across it 0.56 each on average. These counts move charge from anions to cations, so they compare only between sites with like neighbours, and to about 0.03 electron. In our tests an imbalance of under 0.2 electron followed the gradient poorly.", "Where the asymmetry is near 1, Vzz's sign and axis say little."]}, "run_times": {"this_property": ["r²SCAN single point with electric field gradients (22 atoms, 5×5×5 k-mesh, 800 eV cutoff): 71 s on 4 vCPUs (AMD EPYC).", "r²SCAN single point (22 atoms, 5×5×5 k-mesh): 35 s on 4 vCPUs (AMD EPYC).", "Together these used 7.1 vCPU-minutes."]}}